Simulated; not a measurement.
{"formula": "NbVRu2Sb2", "space_group": "Pm", "property": "orbital make-up of the electronic states", "method": {"name": "r²SCAN, with Löwdin's projections of the states", "program": "our DFT code", "known_error": "In our tests on 61 crystals, our DFT code and VASP agreed within 0.05 eV on a centre and 1 point on a share nine times in ten, but another choice of orbitals often changes a share by 10 to 60% of itself, and typically moves a centre by 0.1 eV, or by 0.3 for an early metal's d and 0.7 for a metal's p."}, "notes": ["Our DFT code projects the states on free atoms' orbitals, made orthogonal by Löwdin's method, and our own script averages over energy, so counts and shares are approximate.", "A shell's centre is the mean energy of the middle 80% of its filled states, over all its element's atoms, and its marks are the means around their 10% and 90% points. Its count includes its share of the bonds, so a formally empty shell has one too.", "Energies are from the valence-band top, and states are counted down to −12 eV, or −17 for Nb 4d, V 3d, Sb 5s and Sb 5p. A shell may have gaps between its marks, so its centre is a mean and needn't be a level. Weight in a distant band can pull a mark far out, and the centre too.", "The shares of the highest filled and the lowest empty state are means over any states that are degenerate with them. Those within 0.3 eV can differ, since a flatter band nearby can outweigh that state.", "The rest of the states lies in shells that aren't named, such as most elements' outer s, or in no orbital, as between the atoms. Most metals' empty p shells aren't projected on, so their neighbours' counts and shares take in part of that weight.", "These states are calculated without spin–orbit coupling, which would split Sb 5p."], "caution": "The crystal's structure or ground state is in some doubt; see the notes after the results.", "values": {"filled_shells": {"Nb 4d": {"electrons_per_atom": 4.1, "centre_eV": -2.24, "lower_mark_eV": -5.4, "upper_mark_eV": -0.6}, "V 3d": {"electrons_per_atom": 3.8, "centre_eV": -1.48, "lower_mark_eV": -3.9, "upper_mark_eV": -0.5}, "Ru 4d": {"electrons_per_atom": 7.5, "centre_eV": -2.51, "lower_mark_eV": -4.5, "upper_mark_eV": -1.0}, "Sb 5s": {"electrons_per_atom": 1.5, "centre_eV": -10.13, "lower_mark_eV": -10.7, "upper_mark_eV": -6.7}, "Sb 5p": {"electrons_per_atom": 3.4, "centre_eV": -3.64, "lower_mark_eV": -5.3, "upper_mark_eV": -0.8}}, "shares_within_0.3_eV_of_the_valence_band_top_percent": {"Ru 4d": 45, "V 3d": 19, "Nb 4d": 15, "Sb 5p": 14, "the rest": 7}, "shares_within_0.3_eV_of_the_conduction_band_bottom_percent": {"V 3d": 65, "Nb 4d": 26, "Ru 4d": 3, "Sb 5p": 3, "the rest": 2}, "shares_of_the_highest_filled_state_percent": {"Ru 4d": 48, "V 3d": 18, "Nb 4d": 14, "Sb 5p": 13, "the rest": 7}, "shares_of_the_lowest_empty_state_percent": {"V 3d": 75, "Nb 4d": 23, "the rest": 2}}, "structure": {"cell": {"a": 8.605, "b": 4.309, "c": 12.909, "beta": 109.46}, "sites": [["Nb", "1a", 0, 0, 0], ["Nb", "1a", 0.2472, 0, 0.4987], ["Nb", "1a", 0.498, 0, -0.0001], ["Nb", "1b", 0.624, 0.5, 0.7487], ["V", "1a", 0.7482, 0, 0.4963], ["V", "1b", 0.1211, 0.5, 0.7461], ["V", "1b", 0.3749, 0.5, 0.25], ["V", "1b", 0.8728, 0.5, 0.25], ["Ru", "1a", 0.1832, 0, 0.8709], ["Ru", "1a", 0.4394, 0, 0.3735], ["Ru", "1a", 0.6874, 0, 0.8746], ["Ru", "1a", 0.931, 0, 0.372], ["Ru", "1b", 0.0648, 0.5, 0.1284], ["Ru", "1b", 0.3064, 0.5, 0.6243], ["Ru", "1b", 0.5612, 0.5, 0.1275], ["Ru", "1b", 0.8129, 0.5, 0.6205], ["Sb", "1a", 0.1252, 0, 0.2512], ["Sb", "1a", 0.3714, 0, 0.749], ["Sb", "1a", 0.6229, 0, 0.2496], ["Sb", "1a", 0.8736, 0, 0.7447], ["Sb", "1b", 0.2477, 0.5, 0.9984], ["Sb", "1b", 0.4999, 0.5, 0.4976], ["Sb", "1b", 0.751, 0.5, 0.003], ["Sb", "1b", 0.9944, 0.5, 0.4955]], "relaxed_in": "r²SCAN", "starting_structure": "a calculated one from the Open Quantum Materials Database"}, "ground_state": {"method": "r²SCAN", "program": "our DFT code", "energy_above_hull_meV_per_atom": 16, "magnetic_order": "none"}, "notes_on_the_results": {"notes": ["The remaining notes are on the crystal's structure and ground state.", "In r²SCAN, a gap as narrow as this crystal's is often half the real one, or less."]}, "run_times": {"this_property": ["Our DFT code, r²SCAN single point with density of states (24 atoms, 84 k-points, 455-point k-mesh for the density of states): 4.4 min on 16 vCPUs (AMD EPYC)."]}}